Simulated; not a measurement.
{"formula": "CsCuFeF6", "space_group": "P-1", "property": "altermagnetism and spin splitting", "method": {"name": "r²SCAN+U (U = 3 eV on Cu and 2.5 eV on Fe)", "program": "dft", "known_error": "Its classing of a given order agreed with a second analysis for all 137 antiferromagnets in our tests, so it is as sure as the calculated order and structure."}, "notes": ["These values belong to the calculated collinear order, which may well not be the real one, and another order would have others.", "The remaining notes are on the crystal's structure and ground state.", "In our tests on five chlorides and bromides, the gap in r²SCAN with a U was up to 1.5 eV too narrow. We have tested no fluoride, whose gap may be several eV too narrow.", "r²SCAN+U can choose the wrong magnetic order, or give one to a crystal that really has none.", "Where Cu is beyond divalent, the gap and the moments can be false: r²SCAN with a U gave both to LaCuO₃, whose films are paramagnetic metals (Wang et al., arXiv:2504.07369, 2025).", "With a U, an order of the d orbitals can distort a crystal far more than it really does."], "values": {"is_altermagnet": false, "largest_spin_moment_within_a_sphere_μB": 4.05}, "structure": {"cell": {"a": 7.094, "b": 7.315, "c": 7.435, "alpha": 91.76, "beta": 118.18, "gamma": 118.63}, "sites": [["Cs", "2i", 0.2495, 0.6331, 0.3645], ["Cu", "1a", 0, 0, 0], ["Cu", "1d", 0.5, 0, 0], ["Fe", "1b", 0, 0, 0.5], ["Fe", "1e", 0.5, 0.5, 0], ["F", "2i", 0.1425, 0.0784, 0.3276], ["F", "2i", 0.2395, 0.9243, 0.6591], ["F", "2i", 0.2498, 0.9371, 0.0635], ["F", "2i", 0.2523, 0.3334, 0.0675], ["F", "2i", 0.2527, 0.3113, 0.6947], ["F", "2i", 0.3647, 0.6805, 0.9315]], "relaxed_in": "r²SCAN+U (U = 3 eV on Cu and 2.5 eV on Fe)", "starting_structure": "a calculated one from the Materials Project"}, "ground_state": {"method": "r²SCAN+U", "program": "dft", "energy_above_hull_meV_per_atom": 0, "magnetic_order": "antiferromagnetic"}, "notes_on_the_results": {"notes": ["In the calculated order, spins are parallel out to 3.54 Å, and opposed in all of the Cu1–Cu2 pairs at 3.56 Å and in all of the Cu2–Fe2 pairs at 3.66 Å. An element's sites are numbered as they come in the structure. The real crystal's pattern can be another.", "It isn't an altermagnet, since a translation takes one spin's atoms to the other's, which makes the two spins' bands the same at every k-point. None of the orders that were searched is one.", "The remaining notes are on the crystal's structure and ground state.", "The crystal's relaxation began in space group Imma with 18 atoms in the primitive cell, and didn't keep that symmetry."]}}